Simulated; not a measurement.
{"formula": "Ag2HgSiTe2Se2", "space_group": "Fmm2", "property": "second-order optical susceptibility", "method": {"name": "r²SCAN perturbation theory to third order, for the electrons at low frequency with the ions held, on the structure from r²SCAN+rVV10", "program": "The DFT code, with our own scripts for the figures over directions", "known_error": "The error of these figures isn't known, since our tests against measurement counted no such run."}, "notes": ["The response has local fields but no excitons, and keeps r²SCAN's own gap, which is about 0.2 eV on its k-mesh, though a mesh can miss the band edges.", "A direction in square brackets is a lattice vector's.", "The values leave out spin–orbit coupling.", "The remaining notes are on the crystal's structure and ground state.", "r²SCAN+rVV10 puts Cu's and Ag's filled d levels too high, so such a compound's gap is typically 0.6 to 1.1 eV too narrow, and can close."], "caution": "Some of these results are doubtful; see the notes after them.", "values": {"powder_d_pm_per_V": null, "largest_d_with_pump_and_harmonic_polarised_alike_pm_per_V": null}, "structure": {"cell": {"a": 8.542, "b": 8.739, "c": 12.099}, "sites": [["Ag", "8b", 0.25, 0.25, 0], ["Hg", "4a", 0, 0, 0.2464], ["Si", "4a", 0, 0, 0.7229], ["Te", "8c", 0, 0.2215, 0.8571], ["Se", "8d", 0.2218, 0, 0.617]], "relaxed_in": "r²SCAN+rVV10", "starting_structure": "a calculated one from the Open Quantum Materials Database"}, "ground_state": {"method": "r²SCAN+rVV10", "program": "dft", "energy_above_hull_meV_per_atom": 77, "magnetic_order": "none"}, "notes_on_the_results": {"notes": ["This run failed a check, so its figures are only in these notes, as calculated, and aren't given as values. In r²SCAN+rVV10 the gap is only 0.14 eV, under our limit of 0.3 eV, below which a response of third order may be far off. In r²SCAN+rVV10 the least direct gap is only 0.23 eV, under our limit of 0.7 eV, below which a response of third order depends strongly on the gap, and may not be converged.", "d = χ⁽²⁾/2 in pm/V, with x, y and z along a, b and c: d₃₂ = +256, d₃₁ = −64.4, d₃₃ = +22.6, and symmetry gives the rest.", "Kurtz and Perry's root mean square over orientations, as for a powder, is 166 pm/V. With the pump and its harmonic polarised alike, d reaches 300 pm/V, along [021].", "The electrons' refractive index at low frequency is 3.125 for light polarised along a, 3.542 along b and 3.057 along c. Miller's ratio, the powder's d over the cube of the mean susceptibility of 9.55, is 0.191 pm/V. The run bounds its own numerical error at 0.77 pm/V in an entry of d.", "A polar vibration, at 16i cm⁻¹, is too near zero to tell whether the crystal would distort."]}, "run_times": {"this_property": ["r²SCAN DFPT Raman tensors and χ⁽²⁾ with their ground state (8 atoms, 4×4×4 k-mesh, 7×7×7 k-mesh for the density and further k-points of its own for the field's response): 35 min on 16 vCPUs (Intel Xeon)."]}}